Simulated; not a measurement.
{"formula": "Eu5O4(SeO3)2Cl3", "space_group": "C2/m", "property": "relaxed structure and formation energy", "method": {"name": "r²SCAN", "program": "dft", "known_error": "On oxides and halides in our tests, it missed measured formation enthalpies by 0.07 eV per atom and volumes by 1% on average. Its competing phases and elements may have used any of our builds. Put on one zero, their energies agreed within 0.13 meV per atom in nine of ten, but about one magnetic run in fifty ended in another state."}, "notes": ["A learned potential took the relaxation's first steps, and DFT finished it. No distortion of lower symmetry was looked for, except any that an order of spins or orbitals brings, so the crystal may be unstable against one.", "The hull is built from a list of measured and predicted phases of these elements, in the same method. Most of those were relaxed by a learned potential and then loosely by DFT, which in a few left the potential's cell as it was.", "A label such as Eu1 counts that element's sites, in the structure's order.", "Our list of phases has no other structure of this formula, so none was compared.", "r²SCAN puts Eu's filled 4f levels too high, which narrows the gap of a compound of divalent Eu or closes it, and its volume can be 5% too small. It also binds trivalent Eu too weakly, by about 0.6 eV for each Eu atom beyond its usual error, in our test against measurement.", "Beside the open 4f shell of trivalent Ce, Eu or Yb, the gap in r²SCAN usually opens at the 4f levels, and was 4 to 8 times too narrow in our tests on five oxides.", "r²SCAN can choose the wrong magnetic order, or give one to a crystal that really has none."], "caution": "Some of these results are doubtful; see the notes after them.", "structure": {"cell": {"a": 12.551, "b": 5.446, "c": 9.918, "beta": 89.44}, "sites": [["Eu", "2a", 0, 0, 0], ["Eu", "4i", 0.291, 0, 0.8907], ["Eu", "4i", 0.3952, 0, 0.2414], ["Se", "4i", 0.0869, 0, 0.3119], ["Cl", "2d", 0, 0.5, 0.5], ["Cl", "4i", 0.1678, 0, 0.6442], ["O", "4i", 0.216, 0, 0.2699], ["O", "8j", 0.0501, 0.2387, 0.206], ["O", "8j", 0.1457, 0.2532, 0.9413]], "relaxed_in": "r²SCAN", "before_relaxation": {"source": "a guess, made by putting other elements into another crystal's structure, and relaxing or resizing it with learned potentials", "space_group": "C2/m", "cell": {"a": 12.501, "b": 5.449, "c": 10.038, "beta": 91.02}, "sites": [["Eu", "2a", 0, 0, 0], ["Eu", "4i", 0.2889, 0, 0.8907], ["Eu", "4i", 0.4003, 0, 0.2388], ["Se", "4i", 0.0932, 0, 0.311], ["Cl", "2d", 0, 0.5, 0.5], ["Cl", "4i", 0.161, 0, 0.6487], ["O", "4i", 0.2226, 0, 0.2712], ["O", "8j", 0.0551, 0.2387, 0.2052], ["O", "8j", 0.1437, 0.252, 0.9423]]}}, "values": {"formation_energy_eV_per_atom": -2.419, "energy_above_hull_meV_per_atom": 0, "cohesive_energy_eV_per_atom": 4.83, "band_gap_eV": 0.07, "gap_is_direct": true, "least_direct_gap_eV": 0.07, "density_g_per_cm3": 5.8, "volume_Å3_per_atom": 16.95, "magnetic_order": "ferromagnetic", "kind_of_order_is_decided_in_this_method": false, "net_moment_μB_per_formula_unit": 30.0, "dimensions_of_bonding": 3, "is_polar": false, "nearest_neighbours_Å": {"Se–O": 1.67, "Eu–O": 2.26, "Eu–Cl": 2.89}, "neighbours": {"Eu1": "8 O (4 at 2.36 and 4 at 2.51 Å) [EuO₈ cube]", "Eu2": "8 O (4 at 2.29 to 2.34, 2 at 2.62 and 2 at 3.16 Å) and 1 Cl at 2.90 Å", "Eu3": "5 O (1 at 2.26, 2 at 2.32 and 2 at 2.43 Å) and 3 Cl (1 at 2.89 and 2 at 3.05 Å) [EuO₅Cl₃ square antiprism]", "Se": "3 O (1 at 1.67 and 2 at 1.74 Å) [SeO₃ trigonal pyramid]", "Cl1": "2 Eu at 2.89 Å (180° apart)", "Cl2": "3 Eu (1 at 2.90 and 2 at 3.05 Å)", "O1": "1 Se at 1.67 Å and 3 Eu (1 at 2.26 and 2 at 3.16 Å)", "O2": "1 Se at 1.74 Å and 3 Eu (1 at 2.43, 1 at 2.51 and 1 at 2.62 Å)", "O3": "4 Eu at 2.29 to 2.36 Å"}, "shortest_distances_of_other_pairs_Å": {"Eu–Eu": 3.62}, "lowest_mixture_of_other_formulas": [{"formula": "Eu2(SeO3)3", "space_group": "P-1", "share_of_atoms": 0.467, "formation_energy_eV_per_atom": -1.774, "structure_is_by_analogy": true}, {"formula": "EuOCl", "space_group": "P4/nmm", "share_of_atoms": 0.45, "formation_energy_eV_per_atom": -2.894, "structure_is_from": "the Materials Project"}, {"formula": "Eu2O3", "space_group": "Ia-3", "share_of_atoms": 0.083, "formation_energy_eV_per_atom": -3.137}], "energy_above_that_mixture_meV_per_atom": -28}, "notes_on_the_results": {"notes": ["One compound that might be among its lowest competing phases, Eu₂O₂(SeO₃) (structure by analogy, space group Aem2, with 32 atoms in its primitive cell), went uncalculated, so the energy above the hull may be too low.", "Through its 8 O, Eu1 shares edges with 10 Eu and 2 Se. Through its 1 Cl and 8 O, Eu2 shares faces with 2 Eu, edges with 7 Eu and 2 Se, and corners with 2 Eu. Through its 3 Cl and 5 O, Eu3 shares faces with 2 Eu, edges with 4 Eu, and corners with 3 Eu and 3 Se. Through its 3 O, Se shares edges with 3 Eu, and corners with 3 Eu.", "The formation energy is relative to distorted bcc Eu (antiferromagnetic in r²SCAN), trigonal Se, Cl₂ molecules and O₂ molecules.", "The relaxed crystal is itself among the listed phases, one built by analogy with a form of Tb₅Se₂Cl₃O₁₀.", "Its Eu has a moment of about 6 μB, which marks it as trivalent, or nearly so. The real trivalent ion has no moment in its ground state, since its orbital moment, which is left out here, cancels its spin. r²SCAN also puts its one empty majority-spin 4f level at or just above the Fermi level, which closes any real gap or makes it far too narrow.", "The magnetic order is undecided, since the lowest states are too close to rank with confidence.", "The band gap is direct, at Γ. Both edges of the gap belong to the majority spin."]}, "run_times": {"relaxation_and_ground_state": ["The learned potential PET-OMat, first guess at the structure, which DFT may not use (20 atoms): 12 s on 4 vCPUs (AMD EPYC).", "r²SCAN single point (20 atoms, 30 k-points, spin-polarised): 44 s on 4 vCPUs (Intel Xeon).", "r²SCAN single point, 40 runs (spin-polarised): from 9 s (20 atoms, 72 k-points, light settings) to 54 s (80 atoms, 24 k-points, light settings) on 16 vCPUs, summing to 15 min.", "r²SCAN relaxation (20 atoms, 108 k-points, spin-polarised, 7 steps): 66 s on 16 vCPUs (Intel Xeon).", "r²SCAN single point with band energies, 2 runs (20 atoms, 320 k-points, spin-polarised): 42 s (bands at 36 k-points) and 72 s (bands at 219 k-points) on 16 vCPUs (AMD EPYC).", "Together these used 4.8 vCPU-hours."]}}